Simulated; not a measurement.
{"formula": "Bi2MgO6", "space_group": "P4_2/mnm", "property": "point defect", "of": {"defect": "Bi on Mg's site"}, "method": {"name": "r²SCAN supercell at one k-point, searched from several starting structures in PBEsol, relaxed in VASP, given its energies by single points in our DFT code, corrected for its size, and set against HSE06's band edges", "program": "VASP 6.6.1 for the supercells' structures, with our DFT code for their energies, our DFT code for the band edges and the permittivity, and pydefect 0.10.1 for the correction", "known_error": "This sort of defect wasn't checked systematically, but donors' levels deeper than 0.1 eV were 0.4 eV from measured ones on average, and anion vacancies' 0.6 eV; formation energies were 0.5 eV off for Schottky and Frenkel pairs, nearly all in halides, and a like calculation of neutral oxygen vacancies was 0.8 eV off. All those tests but the oxygen vacancies' had VASP's energies for the supercells, and not our DFT code's. The cells weren't relaxed again in our DFT code, which would usually change the energies only slightly."}, "notes": ["Only the nearest neighbours are listed, so longer bonds may be left out.", "The values leave out spin–orbit coupling.", "The remaining notes are on the crystal's structure and ground state.", "The ground state's two gaps alone don't show whether spin–orbit coupling has inverted the bands."], "caution": "Some of these results are doubtful; see the notes after them.", "structure": {"cell": {"a": 4.843, "c": 9.762}, "sites": [["Bi", "4e", 0, 0, 0.333], ["Mg", "2a", 0, 0, 0], ["O", "4f", 0.3035, 0.3035, 0], ["O", "8j", 0.3075, 0.3075, 0.3344]], "relaxed_in": "r²SCAN", "starting_structure": "a calculated one from the Materials Project"}, "values": {"host_band_gap_eV": 1.04, "stable_charges": [2, 1], "further_charges_may_be_stable": true, "transition_levels": [{"charges": "+2/+1", "above_valence_band_eV": null, "below_conduction_band_eV": null}], "formation_energy_with_fermi_level_at_valence_band_top_eV": {"+2": -2.42, "+1": null}, "formation_energy_with_fermi_level_in_mid_gap_eV": -1.38, "growth_for_these_energies": {"chemical_potentials_from_elements_at_0_K_eV": {"Bi": -3.3, "Mg": -5.98}, "in_equilibrium_with": ["the phases into which the crystal would decompose, in its place", "solid BiO₂ from the Materials Project", "solid Bi₂Mg₄O₉ from Alexandria"]}, "unpaired_electrons": {"+2": 1}}, "ground_state": {"method": "r²SCAN", "program": "our DFT code", "energy_above_hull_meV_per_atom": 14, "magnetic_order": "none"}, "notes_on_the_results": {"notes": ["Its formation energy is below zero at every Fermi level, so either the crystal takes up this defect in bulk, or a competing phase that would limit it isn't listed.", "Charges from +3 to +1 were calculated, in a supercell of 72 atoms whose images lie 9.7 Å apart. There, at one mean-value k-point, away from Γ, VASP relaxed seven defect structures with PBEsol, and then, with r²SCAN, the best at each charge that the defect held. A relaxation stops, often at its first step in the second functional, once it is predicted to gain under 4 meV more in the first or 8 meV in the second, and that gain is counted. One that runs out of steps may have up to 50 meV left. The size correction (after Kumagai and Oba) uses a static permittivity of 12.0 to 16.0 by axis, from our DFT code's perturbation theory with r²SCAN. That functional gives this crystal a direct gap of only 0.10 eV, so the permittivity is a rough one, from a coarse k-mesh that avoids the points of high symmetry.", "Aligned by the mean electrostatic potential, HSE06's valence-band top lies 0.90 eV below r²SCAN's, and its conduction-band bottom 0.11 eV above r²SCAN's, whose gap is 0.03 eV with the supercell's settings. Since its bands meet or nearly do, r²SCAN's edges needn't be the same states as HSE06's, so whatever rests on them is rough. Unless it is said below, a deep level stays put while those edges move, so its depth changes by that edge's shift.", "The formation energies and levels are from single points in our DFT code with r²SCAN, at the same k-point, on the structures that VASP relaxed: the perfect cell's and the defect's at charges of +2 and +1. The elements' energies are our DFT code's too, as the chemical potentials are. The structures, the spins, the orbitals that decide which states count and the band masses are VASP's. So are r²SCAN's own gap and band edges above.", "The level (+2/+1) isn't given: a further electron may well be held like the one before it, but this method can't show how deeply. It isn't known whether the defect can turn negative. At a charge of +2 the electron has a wide orbital made of the band's own states, so that electron's energy is counted from the conduction-band bottom, and moves with it from r²SCAN to HSE06.", "At a charge of +2, with one unpaired electron, it has 6 O at 2.12 Å, where Mg had 6 O at 2.08 Å.", "By these energies the crystal can't form from O₂ at 1000 K and 1 bar (−1.10 eV for O), so, of the growths that its competing phases allow, the one that needs the least of that gas is taken, whether or not it is the best. These energies put the crystal 11 meV per atom above its competing phases of other formulas, which is within the functional's error, so it is taken as level with them, which narrows the chemical potentials' range or fixes them.", "These further numbers aren't settled. By r²SCAN's own states, at +2 and +1, (+2/+1) lies 0.27 eV inside the conduction band. A carrier in a wide orbital is counted from its band edge there, and moves with it from r²SCAN to HSE06. The energy of so spread an electron depends on the cell. At its one k-point, the perfect crystal's lowest empty level lies 0.85 eV above the conduction-band bottom.", "Whether a charge more negative than +1 is stable isn't known, since that turns on an energy that this method can't give.", "These numbers aren't settled, and are only for information. With the Fermi level at the valence-band top, the formation energy came out at −1.43 eV or less at a charge of +1 and −0.40 eV or less at 0. A bound isn't a run's energy, but that of the next charge with a weakly bound carrier added.", "The remaining notes are on the crystal's structure and ground state.", "In r²SCAN, a gap as narrow as this crystal's is often half the real one, or less."]}, "run_times": {"this_property": ["Our DFT code, HSE06 single point (18 atoms, 64 k-points): 32 s on 16 vCPUs (AMD EPYC).", "Our DFT code, r²SCAN single point with band energies (18 atoms, 72 k-points, bands at 4 k-points): 19 s on 4 vCPUs (Intel Xeon).", "Our DFT code, r²SCAN DFPT permittivity and Born charges with their ground state (18 atoms, 75 k-points): 2.5 min on 16 vCPUs (AMD EPYC).", "Our DFT code, r²SCAN DFPT Γ-point phonons with their ground state (18 atoms, 75 k-points): 15 min on 16 vCPUs (AMD EPYC).", "pydefect, finite-size charge corrections, 9 runs: 2 to 3 s each on 4 vCPUs, summing to 24 s.", "Our DFT code, r²SCAN single point, 3 runs (72 atoms, 1 k-point): from 47 s (charged cell) to 79 s (spin-polarised, charged cell) on 4 vCPUs (Intel Xeon), summing to 3.0 min.", "Its runs, timed or not, include those on the perfect crystal, and any on an element, but not those behind its hull of competing phases."]}}